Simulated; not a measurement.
{"formula": "La3AcCu2O8", "space_group": "P4mm", "property": "band gap", "method": {"name": "HSE06, without phonons or spin–orbit coupling", "program": "dft", "known_error": "In our tests on nine magnetic oxides of copper, HSE06's gap was always wider than the measured one, by 1.4 eV on average."}, "notes": ["Whether the gap is direct is judged in the zone of the magnetic cell, which is twice as large as the crystal's primitive cell and folds its bands.", "HSE06 with spin–orbit coupling isn't set up here for magnets.", "Spin–orbit coupling, which is left out, may change this gap.", "The remaining notes are on the crystal's structure and ground state.", "r²SCAN can choose the wrong magnetic order, or give one to a crystal that really has none."], "values": {"band_gap_eV": 2.06, "gap_type": "indirect", "least_direct_gap_eV": 2.38, "band_gap_with_spin_orbit_eV": null, "sizes_of_the_largest_moments_within_atomic_spheres_μB": {"Cu": 0.65}}, "structure": {"cell": {"a": 4.014, "c": 12.772}, "sites": [["La", "1a", 0, 0, 0], ["La", "1a", 0, 0, 0.2922], ["La", "1b", 0.5, 0.5, 0.4919], ["Cu", "1a", 0, 0, 0.6365], ["Cu", "1b", 0.5, 0.5, 0.1464], ["Ac", "1b", 0.5, 0.5, 0.7919], ["O", "2c", 0.5, 0, 0.1468], ["O", "2c", 0.5, 0, 0.3925], ["O", "2c", 0.5, 0, 0.6383], ["O", "2c", 0.5, 0, 0.9002]], "relaxed_in": "r²SCAN", "starting_structure": "a guess, made by putting other elements into another crystal's structure, and relaxing or resizing it with learned potentials"}, "ground_state": {"method": "r²SCAN", "program": "dft", "energy_above_hull_meV_per_atom": 11, "band_gap_eV": 0.09, "band_gap_with_spin_orbit_eV": 0.12, "magnetic_order": "antiferromagnetic"}, "run_times": {"this_property": ["HSE06 single point with band energies, 5 runs (28 atoms, 8 k-points, spin-polarised): from 52 s (bands at 4 k-points) to 2.8 min (bands at 15 k-points) on 32 vCPUs (Intel Xeon), summing to 9.9 min."]}}